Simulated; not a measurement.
{"formula": "C3H3NOS2", "space_group": "P2_1/c", "property": "relaxed structure and formation energy", "method": {"name": "r²SCAN+rVV10", "program": "dft", "known_error": "On molecular and organic crystals with hydrogen in our tests, none with a Hubbard U, it put 14 formation energies 0.1 eV per atom below their measured enthalpies, and made volumes 5% too small, on average. Its competing phases and elements may have used any of our builds. Put on one zero, their energies agreed within 0.13 meV per atom in nine of ten, but about one magnetic run in fifty ended in another state."}, "notes": ["The hull is built from a list of measured and predicted phases of these elements, in the same method. Most of those were relaxed by a learned potential and then loosely by DFT, which in a few left the potential's cell as it was.", "The formation energy leaves out zero-point energy, which matters with so much hydrogen, and in our tests those of compounds rich in N–H bonds lay 0.06 to 0.19 eV per atom below their measured enthalpies.", "The cohesive energy is relative to free atoms, and not to free molecules.", "An organic compound can lie far above the hull and still keep, since its bonds change only over high barriers.", "The groups are judged by their atoms' distances, and leave out bonds to metals.", "A label such as C1 counts that element's sites, in the structure's order.", "The formation energy is relative to graphite, H₂ molecules, O₂ molecules, N₂ molecules and orthorhombic S₈.", "Our list of phases has no other structure of this formula, so none was compared.", "In a crystal of molecules, the gap in r²SCAN+rVV10 was typically 35 to 45% narrower than by G₀W₀ in our tests."], "structure": {"cell": {"a": 7.147, "b": 7.484, "c": 10.767, "beta": 117.21}, "sites": [["C", "4e", 0.0051, 0.1247, 0.3646], ["C", "4e", 0.2293, 0.6625, 0.6281], ["C", "4e", 0.384, 0.7087, 0.2304], ["H", "4e", 0.0978, 0.1405, 0.9849], ["H", "4e", 0.4825, 0.7245, 0.8294], ["H", "4e", 0.486, 0.6556, 0.1884], ["O", "4e", 0.2783, 0.5256, 0.5885], ["N", "4e", 0.0262, 0.7187, 0.5828], ["S", "4e", 0.2316, 0.5325, 0.2548], ["S", "4e", 0.2381, 0.0345, 0.4096]], "relaxed_in": "r²SCAN+rVV10", "before_relaxation": {"source": "a measured one from the Crystallography Open Database", "space_group": "P2_1/c", "cell": {"a": 7.188, "b": 7.557, "c": 10.852, "beta": 117.16}, "sites": [["C", "4e", 0.0069, 0.1251, 0.3653], ["C", "4e", 0.228, 0.6639, 0.6284], ["C", "4e", 0.3812, 0.7075, 0.2302], ["H", "4e", 0.077, 0.156, 0.975], ["H", "4e", 0.466, 0.732, 0.818], ["H", "4e", 0.472, 0.659, 0.193], ["O", "4e", 0.2771, 0.528, 0.5899], ["N", "4e", 0.0251, 0.7192, 0.5831], ["S", "4e", 0.2283, 0.533, 0.2532], ["S", "4e", 0.2378, 0.0363, 0.4099]]}}, "values": {"formation_energy_eV_per_atom": -0.232, "energy_above_hull_meV_per_atom": 171, "cohesive_energy_eV_per_atom": 4.62, "band_gap_eV": 2.68, "gap_is_direct": true, "least_direct_gap_eV": 2.68, "density_g_per_cm3": 1.73, "volume_Å3_per_atom": 12.8, "magnetic_order": "none", "covalent_groups_of_non_metals_per_formula_unit": {"C3H3NOS2": 1}, "dimensions_of_bonding": 0, "is_polar": false, "nearest_neighbours_Å": {"H–N": 1.03, "C–H": 1.09, "C–O": 1.22, "C–N": 1.36, "C–S": 1.65}, "neighbours": {"C1": "1 N at 1.36 Å and 2 S at 1.65 and 1.73 Å", "C2": "1 O at 1.22 Å, 1 N at 1.37 Å and 1 C at 1.50 Å", "C3": "2 H at 1.09 Å (108° apart), 1 C at 1.50 Å and 1 S at 1.80 Å (C–C–S 107°)", "H1": "1 N at 1.03 Å, facing 1 O at 1.77 Å (N–H···O 170°)", "H2 and H3": "1 C at 1.09 Å", "O": "1 C at 1.22 Å", "N": "1 H at 1.03 Å and 2 C at 1.36 and 1.37 Å (C–N–C 118°)", "S1": "2 C at 1.73 and 1.80 Å (93° apart)", "S2": "1 C at 1.65 Å"}, "lowest_mixture_of_other_formulas": [{"formula": "(NH4)2SO4", "space_group": "Pna2_1", "share_of_atoms": 0.375, "formation_energy_eV_per_atom": -0.92, "structure_is_from": "the Materials Project"}, {"formula": "C", "share_of_atoms": 0.3}, {"formula": "(NH4)2S5", "space_group": "P2_1/c", "share_of_atoms": 0.188, "formation_energy_eV_per_atom": -0.3, "structure_is_from": "the Materials Project"}, {"formula": "S", "share_of_atoms": 0.113}, {"formula": "N2", "space_group": "P4_2/mnm", "share_of_atoms": 0.025, "formation_energy_eV_per_atom": -0.047, "structure_is_from": "the Materials Project"}], "energy_above_that_mixture_meV_per_atom": 171}, "measured": ["Measured at 173 K: a = 7.188 Å, b = 7.557 Å, c = 10.852 Å and β = 117.16° (Ng, Acta Crystallographica E, 2007; COD 2212639). The relaxed volume is 2.4% smaller. In the measured cell, the relaxed fractional coordinates put every atom but H within 0.03 Å of its measured place, and every H within 0.19 Å. A measured place of H is often rough, above all where it was found with X-rays, which hardly see H and put it too near the atom that it is bonded to.", "Measured: volume 13.11 Å³/atom (173 K, diffraction)."], "notes_on_the_results": {"notes": ["DFT reaches this structure both by itself and after a learned potential has taken the relaxation's first steps. No distortion of lower symmetry was looked for, except any that an order of spins or orbitals brings, so the crystal may be unstable against one.", "The strongest bonds, judged by their lengths, form separate C₃H₃ONS₂ groups, and the shortest contact between those is H–O at 1.77 Å. Between atoms other than H it is O–N at 2.79 Å.", "The relaxed crystal is itself among the listed phases, and the Materials Project or the COD lists a sample in its space group.", "No moments survive from a start with parallel spins.", "The band gap is direct, at Γ."]}, "run_times": {"relaxation_and_ground_state": ["The learned potential PET-MAD, first guess at the structure, which DFT may not use (40 atoms): 28 s on 4 vCPUs (AMD EPYC).", "r²SCAN+rVV10 single point, 2 runs (40 atoms, 24 k-points, spin-polarised): 11 to 12 s each on 16 vCPUs (AMD EPYC).", "r²SCAN+rVV10 relaxation, 4 runs (40 atoms): from 9 s (12 k-points, 5 steps) to 21 s (24 k-points, 10 steps) on 16 vCPUs (AMD EPYC), summing to 57 s.", "r²SCAN+rVV10 single point with band energies, 2 runs (40 atoms, 24 k-points): 7 s (bands at 5 k-points) and 14 s (bands at 55 k-points) on 16 vCPUs (AMD EPYC).", "Together these used 29 vCPU-minutes."]}}